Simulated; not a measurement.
{"formula": "Yb4Ni2C5", "space_group": "Pmm2", "property": "magnetic moments under pressure", "method": {"name": "r²SCAN, from cells of slightly less and more volume with the shape and atoms relaxed, at 0 K", "program": "dft", "known_error": "In our tests of r²SCAN on three strongly magnetic metals, the net moment's fall with pressure was within 12% of the measured one in two of them, but three times too small in YFe₂, and in 29 crystals whose d ln m/d ln V was 1 or more, another meta-GGA found no magnetic order in half, and typically differed by a factor of two in the rest."}, "notes": ["The values leave out spin–orbit coupling.", "The remaining notes are on the crystal's structure and ground state.", "r²SCAN binds trivalent Yb too weakly, by about 0.6 eV for each Yb atom beyond its usual error, and divalent YbCl₂ by 0.4, in our tests against measurement. It also puts Yb's filled 4f levels too high, which narrows the gap of a compound of divalent Yb or closes it.", "r²SCAN can give a metal moments that are too large, or that the real one lacks, and can choose the wrong order."], "caution": "Some of these results are doubtful; see the notes after them.", "values": {"log_moment_slope_with_log_volume": null, "hydrostatic_bulk_modulus_GPa": null}, "structure": {"cell": {"a": 3.558, "b": 11.627, "c": 3.663}, "sites": [["Yb", "1a", 0, 0, 0], ["Yb", "1d", 0.5, 0.5, 0.2116], ["Yb", "2g", 0, 0.2967, 0.7091], ["Ni", "2h", 0.5, 0.1142, 0.5158], ["C", "1b", 0, 0.5, 0.7165], ["C", "2h", 0.5, 0.1653, 1.0156], ["C", "2h", 0.5, 0.2639, 0.216]], "relaxed_in": "r²SCAN", "starting_structure": "a calculated one from the Materials Project"}, "ground_state": {"method": "r²SCAN", "program": "dft", "energy_above_hull_meV_per_atom": 51, "magnetic_order": "antiferromagnetic"}, "notes_on_the_results": {"notes": ["Under pressure the cell's shape doesn't follow smoothly, so the numbers that follow may be far off, and don't count as results. With 2% less and more volume (steps of 0.02 in ln V), and the shape and atoms relaxed, in the same magnetic order, the pressure changes by +2.41 and −2.17 GPa, which is a bulk modulus of 114 GPa. Each 1% of volume changes a by 0.33%, b by 0.40% and c by 0.27%. The integral of the spin density's size, which is 0.20 μB per atom, changes by +1.43% when squeezed and by −2.10% when stretched, so d ln m/d ln V is −0.88.", "Its elastic constants didn't settle whether the structure is mechanically stable, and these results are for it with its symmetry kept.", "The remaining notes are on the crystal's structure and ground state.", "A further run with spin–orbit coupling ended with markedly other moments than the ground state's, which may or may not be the coupling's doing."]}, "run_times": {"this_property": ["r²SCAN relaxation in a fixed cell, with its SCF unconverged, 9 runs (22 atoms, 336 k-points, spin-polarised): 6.9 to 9.1 min each on 16 vCPUs (AMD EPYC), summing to 71 min.", "r²SCAN relaxation in a fixed cell, 9 runs (22 atoms, 336 k-points, spin-polarised): from 31 min (3 steps) to 2.6 h (7 steps) on 32 vCPUs (AMD EPYC), summing to 10 h.", "Together these used 341 vCPU-hours."]}}